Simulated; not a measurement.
{"formula": "KTlAg2Br6", "space_group": "R3", "property": "orbital make-up of the electronic states", "method": {"name": "r²SCAN+rVV10, with Löwdin's projections of the states", "program": "our DFT code", "known_error": "In our tests on 61 crystals, our DFT code and VASP agreed within 0.05 eV on a centre and 1 point on a share nine times in ten, but another choice of orbitals often changes a share by 10 to 60% of itself, and typically moves a centre by 0.1 eV, or by 0.3 for an early metal's d and 0.7 for a metal's p."}, "notes": ["Our DFT code projects the states on free atoms' orbitals, made orthogonal by Löwdin's method, and our own script averages over energy, so counts and shares are approximate.", "A shell's centre is the mean energy of the middle 80% of its filled states, over all its element's atoms, and its marks are the means around their 10% and 90% points. Its count includes its share of the bonds, so a formally empty shell has one too.", "Energies are from the valence-band top, and states are counted down to −12 eV, or −17 for K 3p, Tl 6s, Tl 6p and Br 4p. A shell may have gaps between its marks, so its centre is a mean and needn't be a level. Weight in a distant band can pull a mark far out, and the centre too.", "The shares of the highest filled and the lowest empty state are means over any states that are degenerate with them. Those within 0.3 eV can differ, since a flatter band nearby can outweigh that state.", "The rest of the states lies in shells that aren't named, such as most elements' outer s, or in no orbital, as between the atoms. Most metals' empty p shells aren't projected on, so their neighbours' counts and shares take in part of that weight.", "These states are calculated without spin–orbit coupling, which would split Br 4p and Tl 6p.", "The remaining notes are on the crystal's structure and ground state.", "r²SCAN+rVV10 puts Cu's and Ag's filled d levels too high, so such a compound's gap is typically 1 to 2 eV too narrow, and can close."], "values": {"filled_shells": {"K 3p": {"electrons_per_atom": 6.0, "centre_eV": -12.88, "lower_mark_eV": -12.9, "upper_mark_eV": -12.9}, "Tl 6s": {"electrons_per_atom": 1.2, "centre_eV": -6.47, "lower_mark_eV": -10.8, "upper_mark_eV": -4.9}, "Tl 6p": {"electrons_per_atom": 1.4, "centre_eV": null, "lower_mark_eV": null, "upper_mark_eV": -2.3}, "Ag 4d": {"electrons_per_atom": 9.9, "centre_eV": -2.46, "lower_mark_eV": -3.7, "upper_mark_eV": -1.0}, "Br 4p": {"electrons_per_atom": 5.4, "centre_eV": -2.44, "lower_mark_eV": -4.2, "upper_mark_eV": -1.0}}, "shares_within_0.3_eV_of_the_valence_band_top_percent": {"Br 4p": 60, "Ag 4d": 38, "the rest": 1}, "shares_within_0.3_eV_of_the_conduction_band_bottom_percent": {"Br 4p": 50, "Tl 6s": 35, "Ag 4d": 2, "the rest": 12}, "shares_of_the_highest_filled_state_percent": {"Br 4p": 61, "Ag 4d": 38, "the rest": 1}, "shares_of_the_lowest_empty_state_percent": {"Br 4p": 40, "Tl 6s": 32, "Ag 4d": 2, "Tl 6p": 1, "the rest": 25}}, "structure": {"cell": {"a": 7.211, "c": 20.05}, "sites": [["K", "3a", 0, 0, 0], ["Tl", "3a", 0, 0, 0.4832], ["Ag", "3a", 0, 0, 0.2972], ["Ag", "3a", 0, 0, 0.815], ["Br", "9b", 0, 0.341, 0.8888], ["Br", "9b", 0.0081, 0.6045, 0.0617]], "relaxed_in": "r²SCAN+rVV10", "starting_structure": "a calculated one from the Alexandria database"}, "ground_state": {"method": "r²SCAN+rVV10", "program": "our DFT code", "energy_above_hull_meV_per_atom": 39, "magnetic_order": "none"}, "notes_on_the_results": {"notes": ["Part of Tl 6p lies far down, among the s bands, which pull its lower mark down to −14.8 eV, and can pull its centre too, which comes out at −6.97 eV, so neither is given as a value.", "The highest energy at which K 3p holds most of the states is −12.86 eV, and the next band begins 1.30 eV above that."]}, "run_times": {"this_property": ["Our DFT code, r²SCAN+rVV10 single point with density of states (10 atoms, 5×5×5 k-mesh, 10×10×10 k-mesh for the density of states): 59 s on 16 vCPUs (Intel Xeon)."]}}